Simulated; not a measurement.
{"formula": "MgIrGa3", "space_group": "P2_1/m", "property": "plasma frequency and Fermi velocity", "method": {"name": "r²SCAN", "program": "The DFT code and BoltzTraP2 26.3.1", "known_error": "In our tests on 28 metals, its plasma frequencies missed the measured ones by 13% in the median and were mostly too high, most of all in the magnets Fe and FeSn, at 1.7 and 2.6 times the measured."}, "notes": ["BoltzTraP2 interpolated the bands from 890 irreducible k-points. The sums over the Fermi surface are at 300 K, without spin–orbit coupling. The plasma frequency is Drude's, unscreened. All electrons are taken to have one mean free path λ, which isn't calculated. Correlations that make electrons heavier are left out."], "values": {"plasma_frequency_eV": 4.26, "rms_fermi_velocity_1e5_m_per_s": 6.69, "resistivity_times_mean_free_path_1e-16_ohm_m2": 19.3, "lowest_plasma_frequency_eV": 3.49, "highest_plasma_frequency_eV": 4.77, "resistivity_times_mean_free_path_along_best_axis_1e-16_ohm_m2": 15.2, "resistivity_times_mean_free_path_along_worst_axis_1e-16_ohm_m2": 25.6}, "structure": {"cell": {"a": 6.558, "b": 3.396, "c": 7.965, "beta": 107.94}, "sites": [["Mg", "2e", 0.1717, 0.25, 0.1687], ["Ir", "2e", 0.4813, 0.25, 0.7475], ["Ga", "2e", 0.0795, 0.25, 0.6515], ["Ga", "2e", 0.6624, 0.25, 0.5001], ["Ga", "2e", 0.6795, 0.25, 0.0808]], "relaxed_in": "r²SCAN", "starting_structure": "a calculated one from the Alexandria database"}, "ground_state": {"method": "r²SCAN", "program": "dft", "energy_above_hull_meV_per_atom": 107, "magnetic_order": "none"}, "notes_on_the_results": {"notes": ["The plasma frequency is 4.77 eV along b, 4.42 at 12° from c and 3.49 at 12° from the normal to the bc plane, with a root mean square of 4.26. On their own k-mesh, these sums have 0.26 states per eV and atom at the Fermi level.", "The resistivity times λ is 15.2 × 10⁻¹⁶ Ω m² along b, 19.7 at 11° from c and 25.6 at 11° from the normal to the bc plane, with a harmonic mean of 19.3."]}, "run_times": {"this_property": ["r²SCAN single point with band energies, 5 runs (10 atoms, 280 k-points): from 9 s (bands at 320 k-points) to 15 s (bands at 890 k-points) on 16 vCPUs (AMD EPYC), summing to 57 s.", "BoltzTraP2, band interpolation and Boltzmann transport, 3 runs (10 atoms, 6 bands): from 7 s (121 irreducible k-points) to 17 s (890 irreducible k-points) on 4 vCPUs (AMD EPYC), summing to 31 s.", "Together these used 17 vCPU-minutes."]}}